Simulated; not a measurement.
{"formula": "Zr6ZnGa5", "space_group": "Immm", "property": "optical response and colour of a metal", "method": {"name": "r²SCAN", "program": "dft", "known_error": "In our tests on 21 metals, its reflectance near 633 nm missed the measured one by 4 percentage points in the median, but by 19 to 28 in copper, TiN and AuAl₂, and in an earlier test by 38 in VN."}, "notes": ["The spectrum is that of independent particles, without local fields or spin–orbit coupling. The free electrons' damping isn't calculated, but taken as 0.1 eV. The transitions between bands are smeared by 0.1 eV, and their lifetimes, which would smooth peaks and dips, are left out.", "A reflectance is a flat surface's at normal incidence, and the colour is that of its mirror reflection in daylight. They and ε are means over polarisations. The film is free-standing and has that mean ε, and the sunlight is AM1.5G. The sphere is far smaller than the wavelength, and a value for a range is a mean over photon energy. The dip is the lowest clear local minimum from 390 to 750 nm, and its place is only rough.", "The lowest plasmon is taken as the first energy at which ε₁ rises through zero with an ε₂ under 2, or under 5 if that zero is sharp. The strongest peak of energy loss can lie far higher. Over 8 eV ε₁ often grazes zero, so the plasmon can be many eV wide, and another zero could have counted. Its energy hasn't been tested against measurement."], "values": {"unscreened_plasma_energy_of_free_electrons_eV": 4.97, "least_unscreened_plasma_energy_over_polarisations_eV": 3.96, "polarisation_of_plasmon_and_onset": "along a", "lowest_plasmon_eV": 15.99, "interband_onset_eV": null, "reflectance_percent": {"450 nm": 46, "550 nm": 49, "633 nm": 52, "650 nm": 52}, "permittivity_at_633_nm": {"ε1": 1.5, "ε2": 19}, "dip_in_reflectance": {"wavelength_nm": 460, "reflectance_percent": 46}, "interband_ε2": {"0.5 eV": 23, "0.75 eV": 25, "1 eV": 20, "1.25 eV": 18, "1.5 eV": 21, "2 eV": 18, "3 eV": 17, "5 eV": 10}, "colour_CIELAB": {"L*": 75, "a*": 1, "b*": 3, "C*": 3}, "sunlight_absorbed_by_an_opaque_piece_percent": 44, "daylight_through_a_10_nm_film_percent": 26, "width_of_hyperbolic_range_eV": 0.0, "absorption_of_a_small_sphere_in_water_um2_per_um3": {"400 to 700 nm": 14, "700 to 1350 nm": 6.1}, "mean_interband_ε2_from_800_to_2500_nm": 21}, "structure": {"cell": {"a": 4.309, "b": 8.017, "c": 12.916}, "sites": [["Zr", "4g", 0, 0.2522, 0], ["Zr", "8l", 0, 0.249, 0.333], ["Zn", "2b", 0, 0.5, 0.5], ["Ga", "2c", 0.5, 0.5, 0], ["Ga", "4i", 0, 0, 0.1624], ["Ga", "4j", 0.5, 0, 0.332]], "relaxed_in": "r²SCAN", "starting_structure": "a calculated one from the Alexandria database"}, "ground_state": {"method": "r²SCAN", "program": "dft", "energy_above_hull_meV_per_atom": 125, "magnetic_order": "none"}, "notes_on_the_results": {"notes": ["The free electrons' plasma energy is 4.97 eV (5.5 along a, 4.0 along b and 5.3 along c). The plasmon is given for light polarised along a, where the crystal conducts best. That polarisation's ε₁ first rises through zero at 1.45 eV, but with an ε₂ of 19 that is too damped to count as a plasmon. The lowest zero that is sharp, or has little loss, is the plasmon at 15.99 eV.", "For light polarised along a, the ε₂ of the transitions between bands is already over 1 at 0.3 eV, the lowest energy that is looked at, so no onset is given. A clear window, in which it stays under 1 just above the plasmon, is looked for only where the plasmon lies under 5 eV.", "The absorption of a small sphere of it in water has no strong, clear peak between 0.5 and 5 eV, but rises to 49 μm² per μm³ by 5 eV. The sphere's plasmon needs ε₁ near −3.5 and a small ε₂.", "From 3.35 eV to 4.71 eV, ε₁ is negative for one polarisation and positive for another, and that is the widest of several such stretches. But to count as hyperbolic it has to be larger in size than ε₂ in both, and no such range is 0.05 eV wide. Within that stretch it comes nearest at 4.36 eV, where ε is −3.1 + 11i along a, 2.2 + 9.6i along b and −3.1 + 12i along c."]}, "run_times": {"this_property": ["r²SCAN single point with independent-particle optics (12 atoms, 300 k-points, 150-point k-mesh for the optics, 173 bands, k·p interpolation between the k-points): 2.8 min on 4 vCPUs (AMD EPYC)."]}}